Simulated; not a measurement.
{"material": "amorphous Hf₀.₅Ti₀.₅O₁.₇₁N₀.₁₉ on 4H-SiC", "family": "amorphous insulators on GaN and silicon carbide", "design": {"channel": "4H-SiC", "host": "Hf", "guest": "Ti", "share": 0.5, "nitrogen": 0.1}, "what": "one cell of amorphous Hf₀.₅Ti₀.₅O₁.₇₁N₀.₁₉", "formula": "Hf17Ti17N6O59", "method": "Quenched from the melt with the learned potential PET-MAD, which also gave the vibrations, and relaxed with its cell in r²SCAN (our DFT code). The gap with vibrations is from one snapshot, so its difference from the gap at rest is noisy. A gap is at Γ. It passes over one filled level for every 20 anions, and up to as many empty ones that are spread over fewer than ten atoms. The optical permittivity is from r²SCAN in VASP.", "check_against_measurements": {"summary": "Barriers for holes were compared with 18 photoemission values from three groups, mostly of simple oxides on GaN. A change of insulator within one group's values was 0.63 eV off, against 1.03 eV for predicting no change, but among the metal oxides alone it was hardly better than predicting no change. Barriers for electrons failed the same check (1.6 eV off, no better than no change), and oxynitrides, the interface's own dipole and the other properties are unchecked.", "properties": {"barrier for holes": {"bar": "missed, with an error in a change of 0.63 eV, where 0.5 was allowed and predicting no change gives 1.03", "least_change_taken_as_resolved": "0.65 eV"}}, "failed": {"barrier for electrons": "an error in a change of 1.63 eV, against a bar of 0.50 and 1.60 for predicting no change"}}, "known_limit": "Against 12 measured cases on GaN and SiC, ten of this method's conduction edges were within about 0.8 eV, as often high as low. MgO's was about 3 eV too low, and that of an oxide of Al and Ti 1.5 eV too high. So a change in the barrier for electrons between insulators was no better than predicting none.", "caveats": ["By our own rule, a cell is partly crystallised if its cations' strongest Bragg peak is over half a perfect crystal's. Glassy ones have 0.15 to 0.4 of it, and some lie between.", "The hybrid's gaps of these glasses can miss those of real films by about 2 eV either way. Silica's is 9.9 eV against a measured 8.9 (Afanas'ev and Stesmans, 2000), and MgO's barriers on GaN are 2.3 eV for holes and 0.1 for electrons, against a measured 1.2 and 2.8 (Supardan and colleagues, 2019)."], "quench_ps": 13.8, "partly_crystallised": false, "density_g_cm3": 6.187, "optical_permittivity_zz": 4.789, "gap_ev": {"r2scan": 2.973, "hse06": 3.846, "dielectric_dependent_pbe0": 4.25, "dielectric_dependent_pbe0_with_vibrations": 4.045}, "cations": {"Hf": {"anions_around": 6.176, "median_bond_angstrom": 2.106}, "Ti": {"anions_around": 5.294, "median_bond_angstrom": 1.929}}, "largest_force_left_ev_angstrom": 0.026, "structure_from_learned_potential": {"lattice_angstrom": [[10.93, 0.0, 0.0], [0.0, 10.93, 0.0], [0.0, 0.0, 10.93]], "sites_fractional": [["Hf", 0.8427, 0.004, 0.7943], ["O", 0.3472, 0.4947, 0.3508], ["N", 0.5281, 0.4967, 0.5092], ["O", 0.7474, 0.9545, 0.95], ["Hf", 0.6146, 0.171, 0.654], ["Ti", 0.9644, 0.436, 0.5036], ["Ti", 0.4187, 0.1853, 0.0705], ["Ti", 0.3912, 0.6344, 0.4459], ["O", 0.6762, 0.1472, 0.8362], ["O", 0.0466, 0.5595, 0.4351], ["O", 0.9202, 0.1348, 0.9065], ["Ti", 0.3316, 0.0044, 0.3879], ["O", 0.8622, 0.5307, 0.1253], ["O", 0.0689, 0.1344, 0.3933], ["O", 0.9647, 0.3989, 0.2972], ["Ti", 0.3414, 0.4547, 0.9083], ["Ti", 0.7342, 0.6387, 0.1176], ["N", 0.2481, 0.0075, 0.563], ["Hf", 0.8041, 0.9774, 0.1253], ["O", 0.2373, 0.8172, 0.0939], ["O", 0.2619, 0.7291, 0.3684], ["O", 0.0126, 0.484, 0.653], ["O", 0.0359, 0.2464, 0.0986], ["O", 0.8572, 0.8156, 0.7523], ["Ti", 0.0767, 0.2143, 0.9369], ["Hf", 0.6511, 0.1835, 0.2975], ["O", 0.6841, 0.6319, 0.9656], ["O", 0.118, 0.6764, 0.887], ["Ti", 0.1862, 0.1749, 0.5224], ["Hf", 0.1405, 0.3714, 0.709], ["Hf", 0.3935, 0.9002, 0.6407], ["O", 0.4903, 0.3216, 0.2881], ["O", 0.5916, 0.554, 0.193], ["O", 0.4849, 0.3086, 0.6523], ["Hf", 0.5702, 0.9792, 0.8696], ["Hf", 0.6741, 0.5052, 0.3805], ["O", 0.0004, 0.33, 0.8327], ["Hf", 0.5363, 0.6822, 0.8725], ["O", 0.7887, 0.6404, 0.3263], ["N", 0.7051, 0.9568, 0.2963], ["Hf", 0.9731, 0.5838, 0.2732], ["O", 0.2948, 0.5211, 0.0667], ["O", 0.1551, 0.0695, 0.9143], ["O", 0.4921, 0.4925, 0.8263], ["O", 0.4795, 0.0548, 0.7105], ["Ti", 0.9727, 0.8188, 0.6238], ["Ti", 0.1746, 0.0164, 0.7544], ["O", 0.7192, 0.358, 0.2761], ["O", 0.4702, 0.9443, 0.4798], ["N", 0.4345, 0.9424, 0.2568], ["O", 0.1715, 0.1791, 0.7042], ["O", 0.8087, 0.17, 0.414], ["Ti", 0.9188, 0.1266, 0.5109], ["O", 0.6949, 0.961, 0.6897], ["O", 0.1109, 0.7316, 0.6414], ["Ti", 0.5577, 0.8754, 0.3501], ["Hf", 0.4253, 0.3317, 0.4699], ["O", 0.553, 0.1363, 0.1512], ["O", 0.3474, 0.6574, 0.8997], ["O", 0.0237, 0.2713, 0.5566], ["O", 0.0187, 0.9707, 0.7213], ["N", 0.5202, 0.8311, 0.9922], ["O", 0.7831, 0.3532, 0.9908], ["O", 0.9827, 0.9873, 0.1529], ["O", 0.8581, 0.7256, 0.5498], ["O", 0.2541, 0.3361, 0.55], ["Ti", 0.1581, 0.7903, 0.2644], ["O", 0.7974, 0.1601, 0.17], ["Hf", 0.1029, 0.1051, 0.2158], ["Hf", 0.8252, 0.8245, 0.3821], ["O", 0.5075, 0.7046, 0.3585], ["Hf", 0.4353, 0.4628, 0.1877], ["N", 0.4257, 0.0637, 0.9583], ["Hf", 0.8167, 0.2836, 0.8366], ["O", 0.8027, 0.7892, 0.1513], ["O", 0.1905, 0.9554, 0.2961], ["O", 0.832, 0.1489, 0.6625], ["Ti", 0.207, 0.6673, 0.0211], ["O", 0.2695, 0.8699, 0.7791], ["O", 0.5357, 0.8237, 0.7507], ["Ti", 0.5795, 0.4638, 0.6775], ["O", 0.5715, 0.1935, 0.4698], ["O", 0.7025, 0.3533, 0.7051], ["O", 0.3194, 0.1715, 0.4012], ["O", 0.2709, 0.1398, 0.1446], ["O", 0.2557, 0.5142, 0.7467], ["O", 0.4382, 0.3549, 0.028], ["O", 0.6469, 0.6304, 0.7082], ["Hf", 0.3909, 0.9205, 0.0773], ["O", 0.9203, 0.9458, 0.501], ["O", 0.6657, 0.8096, 0.4919], ["Hf", 0.8627, 0.3337, 0.1541], ["O", 0.225, 0.333, 0.8903], ["O", 0.1107, 0.6419, 0.1643], ["Ti", 0.7092, 0.7832, 0.6508], ["O", 0.0006, 0.7756, 0.3259], ["O", 0.3608, 0.7109, 0.6035], ["Ti", 0.2268, 0.6846, 0.7491], ["O", 0.7987, 0.4576, 0.4978]]}, "structure_after_r2scan": {"lattice_angstrom": [[10.932, 0.096, 0.083], [0.096, 10.895, -0.005], [0.083, -0.005, 10.989]], "sites_fractional": [["Hf", 0.842, 0.0066, 0.7954], ["O", 0.3502, 0.4923, 0.3536], ["N", 0.5258, 0.4939, 0.5083], ["O", 0.7456, 0.9632, 0.9511], ["Hf", 0.6159, 0.1718, 0.6535], ["Ti", 0.9595, 0.4433, 0.4995], ["Ti", 0.4231, 0.1843, 0.0781], ["Ti", 0.3957, 0.6307, 0.4526], ["O", 0.6771, 0.1507, 0.8327], ["O", 0.0412, 0.564, 0.4282], ["O", 0.9213, 0.138, 0.903], ["Ti", 0.3326, 0.9995, 0.389], ["O", 0.8623, 0.5274, 0.1206], ["O", 0.0698, 0.1335, 0.3917], ["O", 0.9624, 0.4011, 0.2936], ["Ti", 0.339, 0.4535, 0.9088], ["Ti", 0.7331, 0.6361, 0.1039], ["N", 0.2477, 0.0088, 0.5653], ["Hf", 0.8055, 0.9707, 0.1259], ["O", 0.2417, 0.8178, 0.099], ["O", 0.2682, 0.7241, 0.3692], ["O", 0.0082, 0.4898, 0.6492], ["O", 0.0375, 0.2422, 0.0995], ["O", 0.8546, 0.8149, 0.7585], ["Ti", 0.0743, 0.2169, 0.9349], ["Hf", 0.6495, 0.1894, 0.2974], ["O", 0.6778, 0.6197, 0.9554], ["O", 0.1175, 0.6891, 0.8881], ["Ti", 0.1852, 0.1774, 0.5217], ["Hf", 0.134, 0.3766, 0.7073], ["Hf", 0.3999, 0.902, 0.6429], ["O", 0.4883, 0.3166, 0.283], ["O", 0.5884, 0.553, 0.188], ["O", 0.4847, 0.3091, 0.6505], ["Hf", 0.5712, 0.9815, 0.8708], ["Hf", 0.6683, 0.5198, 0.3759], ["O", 0.9959, 0.3373, 0.8334], ["Hf", 0.5324, 0.682, 0.8712], ["O", 0.7871, 0.653, 0.3184], ["N", 0.7118, 0.9408, 0.2958], ["Hf", 0.968, 0.5859, 0.2662], ["O", 0.2975, 0.5258, 0.0667], ["O", 0.1606, 0.0764, 0.9111], ["O", 0.4876, 0.4891, 0.8247], ["O", 0.4804, 0.0562, 0.7112], ["Ti", 0.9752, 0.8181, 0.6322], ["Ti", 0.1747, 0.0186, 0.7507], ["O", 0.717, 0.3628, 0.2778], ["O", 0.471, 0.943, 0.4797], ["N", 0.4351, 0.9254, 0.2623], ["O", 0.1594, 0.182, 0.7001], ["O", 0.8059, 0.1673, 0.4156], ["Ti", 0.9199, 0.1301, 0.5103], ["O", 0.697, 0.9644, 0.6901], ["O", 0.1151, 0.7314, 0.6395], ["Ti", 0.5632, 0.8666, 0.3528], ["Hf", 0.4243, 0.3297, 0.4686], ["O", 0.5531, 0.1214, 0.1597], ["O", 0.3446, 0.6589, 0.8981], ["O", 0.0205, 0.2777, 0.5494], ["O", 0.0206, 0.9652, 0.7309], ["N", 0.5177, 0.8329, 0.99], ["O", 0.7778, 0.3485, 0.9945], ["O", 0.9837, 0.9838, 0.1544], ["O", 0.8625, 0.7248, 0.5571], ["O", 0.2536, 0.3362, 0.5514], ["Ti", 0.1611, 0.786, 0.2684], ["O", 0.7965, 0.1577, 0.1737], ["Hf", 0.1036, 0.0989, 0.2156], ["Hf", 0.8322, 0.8265, 0.3971], ["O", 0.5217, 0.693, 0.3677], ["Hf", 0.4334, 0.4633, 0.1878], ["N", 0.4306, 0.0699, 0.9608], ["Hf", 0.8142, 0.2876, 0.8377], ["O", 0.8034, 0.7823, 0.1156], ["O", 0.1895, 0.95, 0.302], ["O", 0.8362, 0.1503, 0.6622], ["Ti", 0.2059, 0.6733, 0.0212], ["O", 0.2719, 0.873, 0.7769], ["O", 0.5403, 0.8253, 0.7521], ["Ti", 0.5771, 0.4628, 0.6754], ["O", 0.5706, 0.1916, 0.4694], ["O", 0.7031, 0.354, 0.7018], ["O", 0.32, 0.1686, 0.4019], ["O", 0.2784, 0.1194, 0.1497], ["O", 0.2508, 0.5167, 0.7466], ["O", 0.4337, 0.3522, 0.0308], ["O", 0.6431, 0.6286, 0.7057], ["Hf", 0.3913, 0.9261, 0.0826], ["O", 0.9263, 0.9468, 0.5104], ["O", 0.6682, 0.8113, 0.5003], ["Hf", 0.8615, 0.3315, 0.1554], ["O", 0.2209, 0.3369, 0.8891], ["O", 0.1108, 0.6428, 0.1629], ["Ti", 0.7101, 0.7829, 0.6575], ["O", 0.9991, 0.7765, 0.3222], ["O", 0.3667, 0.711, 0.6062], ["Ti", 0.2273, 0.687, 0.7512], ["O", 0.7941, 0.4717, 0.4907]]}, "run_times": ["r²SCAN and HSE06 on the channel's crystal in our DFT code (8 atoms): 8 s on 16 vCPUs (Intel Xeon).", "melt, quench and vibrations of the glass with PET-MAD, 6 runs (99 atoms): 1,106 to 1,254 s each on 4 vCPUs (Intel Xeon).", "r²SCAN relaxation of the glass in our DFT code, 6 runs (99 atoms): 275 to 883 s each on 16 vCPUs (AMD EPYC, Intel Xeon).", "levels of the glass in our DFT code, once with HSE06 and twice with dielectric-dependent PBE0, 6 runs (99 atoms): 352 to 771 s each on 16 vCPUs (AMD EPYC).", "melt and quench of the insulator on the channel with PET-MAD, 10 runs (278 atoms): 705 to 2,109 s each on 16 vCPUs (AMD EPYC, Intel Xeon).", "r²SCAN relaxation of the stack in our DFT code, 10 runs (374 atoms): 266 to 608 s each on 16 vCPUs (AMD EPYC)."]}